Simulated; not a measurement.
{"formula": "Mg2Sc3TiS8", "space_group": "R-3m", "property": "effective masses", "method": {"name": "r²SCAN without spin–orbit coupling or phonons, as the bare bands' conductivity masses, averaged over each edge's carriers at 300 K", "program": "The DFT code and BoltzTraP2 26.3.1", "known_error": "We have no test on magnets or on bands as narrow as its holes', whose masses depend strongly on the functional, and whose real carriers often hop as small polarons."}, "notes": ["A carrier's mass is the harmonic mean over directions.", "The distance to the next band is the least at one k-point, among the states within 0.1 eV of the edge.", "A density-of-states mass is that of one band with both spins which would hold as many carriers.", "The moments are held in their order, which a real crystal may have lost at 300 K. Another order, even of nearly the same energy, can halve or double a heavy mass.", "Coordinates of k are in the reciprocal axes of the conventional cell.", "The remaining notes are on the crystal's structure and ground state.", "r²SCAN can choose the wrong magnetic order, or give one to a crystal that really has none."], "caution": "Some of these results are doubtful; see the notes after them.", "structure": {"cell": {"a": 7.519, "c": 18.199}, "sites": [["Mg", "6c", 0, 0, 0.3752], ["Sc", "9d", 0.5, 0, 0.5], ["Ti", "3a", 0, 0, 0], ["S", "6c", 0, 0, 0.242], ["S", "18h", 0.1547, 0.8453, 0.0833]], "relaxed_in": "r²SCAN", "starting_structure": "a calculated one from the Materials Project"}, "values": {"electron_mass_mₑ": 0.78, "electron_masses_by_direction_mₑ": {"in the ab plane": 0.91, "along c": 0.61}, "electron_density_of_states_mass_mₑ": 0.76, "effective_density_of_conduction_states_at_300_K_per_cm3": 1.7e+19, "conduction_bottom_at": "Γ", "distance_to_the_next_conduction_band_of_its_spin_eV": 0.0, "distance_to_the_conduction_bottom_of_the_other_spin_eV": 0.31, "hole_mass_mₑ": 4.5, "hole_masses_by_direction_mₑ": {"in the ab plane": 4.3, "along c": 4.8}, "hole_density_of_states_mass_mₑ": 6.6, "effective_density_of_valence_states_at_300_K_per_cm3": 4.3e+20, "valence_top_at": "near k = (0.25, 0.46, 0.42)", "distance_to_the_next_valence_band_of_its_spin_eV": 1.56, "distance_to_the_valence_top_of_the_other_spin_eV": 1.39}, "ground_state": {"method": "r²SCAN", "program": "dft", "energy_above_hull_meV_per_atom": 23, "magnetic_order": "ferromagnetic", "kind_of_order_is_decided_in_this_method": false}, "notes_on_the_results": {"notes": ["Two bands of one spin meet at the conduction bottom.", "The gap of these bands, 0.17 eV, is well under HSE06's, 1.73, but HSE06 can overstate the gaps of such compounds, so either may be the nearer.", "The real crystal may be a metal, without these band edges.", "The remaining notes are on the crystal's structure and ground state.", "The magnetic order is undecided, since the lowest states are too close to rank with confidence.", "The gap depends on the order: in r²SCAN and on the same k-points, another state, with opposed spins and no net moment, has a gap that is 0.11 eV wider.", "Calculated moments can open a gap as narrow as this crystal's in one that is really a metal, as r²SCAN's do in TaSe₂, though a real gap may also be wider."]}, "run_times": {"this_property": ["r²SCAN single point with band energies, 6 runs (14 atoms, 128 k-points, spin-polarised): from 9 s (bands at 7 k-points) to 35 s (bands at 320 k-points) on 16 vCPUs (AMD EPYC), summing to 2.2 min.", "r²SCAN single point with band energies (14 atoms, 128 k-points, bands at 1 k-point, spin-polarised): 19 s on 4 vCPUs (AMD EPYC).", "BoltzTraP2, band interpolation and Boltzmann transport (14 atoms, 6 bands, 283 irreducible k-points): 10 s on 4 vCPUs (AMD EPYC).", "Together these used 37 vCPU-minutes."]}}